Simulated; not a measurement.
{"formula": "Pr2Te4O11", "space_group": "C2/c", "property": "relaxed structure and ground state", "method": {"name": "r²SCAN+rVV10", "program": "our DFT code", "spin_orbit_shift_from": {"band gap": "r²SCAN+SOC in VASP", "formation energy": "r²SCAN+SOC in VASP"}, "in_general": "The crystal is relaxed with density functional theory in our DFT code, a plane-wave PAW code, using r²SCAN+rVV10, with spin. That is r²SCAN, a meta-GGA functional, with the nonlocal rVV10 term for dispersion forces. DFT starts from a learned potential's guess (PET-MAD or PET-OMat) where that lies near the starting structure, and from the starting structure too where the guess goes far. A few collinear magnetic orders are tried wherever a moment survives, and the relaxation keeps the starting symmetry unless such an order lowers it. All this is at 0 K, for perfectly ordered crystals, without zero-point energy, spin–orbit coupling or a Hubbard U.", "caveats": ["Holding 4f in the core leaves false steps in formation energy. Beyond La's own error against measurement, our sesquioxides in plain r²SCAN are bound too weakly by 0.4 eV for each Pr, 0.25 for Nd and 0.1 for Sm, and too strongly by up to 0.1 for Tb to Er and 0.2 for Tm.", "The steps are smaller in alloys. The energy above competing phases mostly cancels these steps. A frozen 4f shell overstates the lanthanides' contraction. In our r²SCAN tests against measured cells, insulators' volumes were typically 2% too large with Pr or Nd and 1 to 2% too small with Dy to Tm, against 0.5% too large with Y, La or Lu.", "Pr's filled 4f level can really lie above the anions' bands, and narrow the gap greatly. Pr₂O₃'s measured optical gap is 3.9 eV (quoted by Boust et al., arXiv:2110.00400), while in our test HSE06 gave 5.3 with that shell frozen.", "Our PAW files hold the 4f electrons of Pr in the core, as those of a trivalent ion, so its 4f moments and levels are left out unless a method treats that shell by name."]}, "notes": ["Pr is calculated as trivalent, with its 4f electrons held in the core, so their moment and levels are left out. Its PAW file is pslibrary's, regenerated by Quantum ESPRESSO 7.5's atomic code with an added f projector that was set by agreement with VASP."], "structure": {"cell": {"a": 12.696, "b": 5.241, "c": 16.305, "beta": 106.22}, "sites": [["Pr", "8f", 0.1181, 0.2425, 0.0373], ["Te", "8f", 0.1208, 0.2294, 0.7036], ["Te", "8f", 0.1287, 0.22, 0.3703], ["O", "4e", 0, 0.6462, 0.25], ["O", "8f", 0.0265, 0.0974, 0.6015], ["O", "8f", 0.0732, 0.3742, 0.4532], ["O", "8f", 0.1472, 0.4438, 0.1737], ["O", "8f", 0.2065, 0.0409, 0.9403], ["O", "8f", 0.2495, 0.431, 0.3704]], "relaxed_in": "r²SCAN+rVV10", "starting_structure": "a measured one from the Crystallography Open Database", "before_relaxation": {"space_group": "C2/c", "cell": {"a": 12.688, "b": 5.236, "c": 16.292, "beta": 106.05}, "sites": [["Pr", "8f", 0.1189, 0.2442, 0.0376], ["Te", "8f", 0.1198, 0.2296, 0.703], ["Te", "8f", 0.1295, 0.2224, 0.3714], ["O", "4e", 0, 0.6458, 0.25], ["O", "8f", 0.0266, 0.0948, 0.6014], ["O", "8f", 0.0724, 0.3795, 0.4528], ["O", "8f", 0.1476, 0.4453, 0.1727], ["O", "8f", 0.2068, 0.0394, 0.9422], ["O", "8f", 0.2495, 0.4336, 0.3703]]}}, "values": {"volume_Å3_per_atom": 15.32, "density_g_per_cm3": 6.17, "formation_energy_eV_per_atom": -2.006, "band_gap_eV": 3.75, "least_direct_gap_eV": 3.95, "formation_energy_with_spin_orbit_eV_per_atom": -1.993, "band_gap_with_spin_orbit_eV": 3.73, "magnetic_order_without_4f_moments": "none"}, "measured": ["Measured at an unlisted temperature: a = 12.688 Å, b = 5.236 Å, c = 16.292 Å and β = 106.05° (Ijjaali et al., Journal of Alloys and Compounds 354, 115, 2003; COD 1531569). The relaxed volume is 0.1% larger. In the measured cell, the relaxed fractional coordinates put every atom within 0.04 Å of its measured place."], "notes_on_the_results": {"notes": ["Relaxed Pr₂Te₄O₁₁: space group C2/c, 34 atoms in the primitive cell, 15.32 Å³ per atom, 6.17 g/cm³", "Neighbours: Pr has 8 O at 2.40 to 2.60 Å [1 more O at 3.50 Å]. Te1 has 4 O (3 at 1.84 to 2.00 and 1 at 2.45 Å) [TeO₃ trigonal pyramid]. Te2 has 3 O (1 at 1.87, 1 at 1.88 and 1 at 1.89 Å) [TeO₃ trigonal pyramid]. O1 has 2 Te at 2.00 Å (142° apart). O2, O3 and O5 have 1 Te at 1.87 to 1.89 Å and 2 Pr at 2.41 to 2.60 Å. O4 has 1 Te at 1.84 Å and 1 Pr at 2.40 Å. O6 has 2 Te at 1.89 and 2.45 Å and 1 Pr at 2.52 Å. The shortest Pr–Pr distance is 3.86 Å.", "Formation energy: −2.006 eV per atom, from double hcp Pr (space group P6_3/mmc), trigonal Te (space group P3_121) and O₂ molecules.", "Holding 4f in the core leaves false steps in formation energy. Beyond La's own error against measurement, our sesquioxides in plain r²SCAN are bound too weakly by 0.4 eV for each Pr, 0.25 for Nd and 0.1 for Sm, and too strongly by up to 0.1 for Tb to Er and 0.2 for Tm. Gd's and Lu's, with 4f in the valence, are 0.15 and 0.2 too weak on that scale. The steps are smaller in alloys. The energy above competing phases mostly cancels these steps. A frozen 4f shell overstates the lanthanides' contraction. In our r²SCAN tests against measured cells, insulators' volumes were typically 2% too large with Pr or Nd and 1 to 2% too small with Dy to Tm, against 0.5% too large with Y, La or Lu. Pr's filled 4f level can really lie above the anions' bands, and narrow the gap greatly. Pr₂O₃'s measured optical gap is 3.9 eV (quoted by Boust et al., arXiv:2110.00400), while in our test HSE06 gave 5.3 with that shell frozen.", "Magnetism: no moments survive from a start with parallel spins. Pr's 4f moment is left out, since its 4f electrons are held in the core.", "Band gap (r²SCAN+rVV10): 3.75 eV, indirect, from Γ to a point near k = (0, 0.42, 0). The least direct gap is 3.95 eV, at a point near k = (1, 0.34, 0). Here k is in the reciprocal axes of the conventional cell.", "Band gap in VASP's r²SCAN, with spin–orbit coupling: 3.75 eV, against 3.77 eV without it. The same change would take the gap in our DFT code's r²SCAN+rVV10 to 3.73 eV, and its least direct gap to 3.91.", "In VASP's r²SCAN the coupling raises the formation energy by 0.013 eV per atom, which would take the value in our DFT code's r²SCAN+rVV10 to −1.993."]}, "run_times": {"this_calculation": ["The learned potential PET-OMat, first guess at the structure, which DFT may not use (34 atoms): 18 s on 4 vCPUs (AMD EPYC).", "Our DFT code, r²SCAN+rVV10 single point, 2 runs (34 atoms): 10 s (25 k-points, spin-polarised) and 29 s (98 k-points) on 16 vCPUs (AMD EPYC).", "Our DFT code, r²SCAN+rVV10 relaxation (34 atoms, 25 k-points, 8 steps): 30 s on 16 vCPUs (AMD EPYC).", "Our DFT code, r²SCAN+rVV10 single point with band energies, 3 runs (34 atoms, 25 k-points): from 13 s (bands at 45 k-points) to 26 s (bands at 32 k-points) on 16 vCPUs (AMD EPYC), summing to 54 s."]}}